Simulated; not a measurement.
{"formula": "Hf3IrPd2Al3", "space_group": "P-62m", "property": "relaxed structure and formation energy", "method": {"name": "r²SCAN", "program": "dft", "known_error": "On alloys and other crystals with few anions or none in our tests, it missed measured formation enthalpies by 0.05 eV per atom and volumes by 1.5% on average. Its competing phases and elements may have used any of our builds. Put on one zero, their energies agreed within 0.13 meV per atom in nine of ten, but about one magnetic run in fifty ended in another state."}, "notes": ["DFT took every step of the relaxation. No distortion of lower symmetry was looked for, except any that an order of spins or orbitals brings, so the crystal may be unstable against one.", "The values with spin–orbit coupling rest on a further run, with no atom moved. All the others leave it out.", "The hull is built from a list of measured and predicted phases of these elements, in the same method. Most of those were relaxed by a learned potential and then loosely by DFT, which in a few left the potential's cell as it was.", "In our tests the cohesive energies of 22 transition metals missed by 0.4 eV per atom on average, and a compound carries its elements' errors in proportion.", "The states at the Fermi level are averaged over about 0.1 eV.", "The formation energy is relative to hcp Hf, fcc Ir, fcc Pd (ferromagnetic in r²SCAN, unlike the real metal; the moments lower that metal by about 10 meV per Pd atom) and fcc Al.", "Our list of phases has no other structure of this formula, so none was compared."], "caution": "Some of these results are doubtful; see the notes after them.", "structure": {"cell": {"a": 6.951, "c": 3.723}, "sites": [["Hf", "3f", 0.4034, 0, 0], ["Ir", "1a", 0, 0, 0], ["Pd", "2d", "1/3", "2/3", 0.5], ["Al", "3g", 0.7487, 0, 0.5]], "relaxed_in": "r²SCAN", "before_relaxation": {"source": "a calculated one from the Open Quantum Materials Database", "space_group": "P-62m", "cell": {"a": 7.129, "c": 3.562}, "sites": [["Hf", "3f", 0.3956, 0, 0], ["Ir", "1a", 0, 0, 0], ["Pd", "2d", "1/3", "2/3", 0.5], ["Al", "3g", 0.7405, 0, 0.5]]}}, "values": {"formation_energy_eV_per_atom": -0.823, "energy_above_hull_meV_per_atom": 38, "cohesive_energy_eV_per_atom": 5.84, "band_gap_eV": 0.0, "states_at_fermi_level_per_eV_per_atom": 0.53, "unenhanced_sommerfeld_coefficient_mJ_per_K2_per_mol_of_atoms": 1.24, "density_g_per_cm3": 10.89, "volume_Å3_per_atom": 17.31, "magnetic_order": "none", "formation_energy_with_spin_orbit_eV_per_atom": -0.823, "band_gap_with_spin_orbit_eV": 0.0, "states_at_fermi_level_with_spin_orbit_per_eV_per_atom": 0.55, "dimensions_of_bonding": 3, "is_polar": false, "nearest_neighbours_Å": {"Ir–Al": 2.55, "Pd–Al": 2.65, "Hf–Ir": 2.8}, "neighbours": {"Hf": "1 Ir at 2.80 Å, 4 Pd at 2.82 Å, 6 Al (2 at 3.04 and 4 at 3.08 Å) and 6 Hf (4 at 3.66 and 2 at 3.72 Å)", "Ir": "6 Al at 2.55 Å and 3 Hf at 2.80 Å", "Pd": "3 Al at 2.65 Å and 6 Hf at 2.82 Å", "Al": "2 Ir at 2.55 Å, 2 Pd at 2.65 Å, 2 Al at 3.03 Å and 6 Hf (2 at 3.04 and 4 at 3.08 Å)"}, "shortest_distances_of_other_pairs_Å": {"Ir–Ir": 3.72, "Pd–Pd": 3.72}, "lowest_mixture_of_other_formulas": [{"formula": "HfPdAl", "space_group": "P-62c", "share_of_atoms": 0.5, "formation_energy_eV_per_atom": -0.77, "structure_is_by_analogy": true}, {"formula": "Hf3Ir2PdAl3", "space_group": "P-62m", "share_of_atoms": 0.5, "formation_energy_eV_per_atom": -0.951, "structure_is_from": "OQMD"}], "energy_above_that_mixture_meV_per_atom": 38, "lower_form_from_a_second_start": {"space_group": "P-62m", "cell": {"a": 6.57, "c": 4.158}, "sites": [["Hf", "3f", 0.4133, 0, 0], ["Ir", "1a", 0, 0, 0], ["Pd", "2d", "1/3", "2/3", 0.5], ["Al", "3g", 0.7573, 0, 0.5]]}}, "notes_on_the_results": {"notes": ["Started from a learned potential's guess instead, DFT relaxes the crystal into another form, with space group P-62m and 17.27 Å³ per atom, which is 15 meV per atom lower, and which the energy above the hull doesn't count.", "Neighbours in that form: Hf has 1 Ir at 2.72 Å, 4 Pd at 2.87 Å, 6 Al (2 at 3.07 and 4 at 3.15 Å) and 4 Hf at 3.43 Å. Ir has 6 Al at 2.62 Å and 3 Hf at 2.72 Å. Pd has 3 Al at 2.54 Å and 6 Hf at 2.87 Å. Al has 2 Pd at 2.54 Å, 2 Ir at 2.62 Å, 2 Al at 2.76 Å and 6 Hf (2 at 3.07 and 4 at 3.15 Å). The shortest Pd–Pd distance is 3.79 Å.", "The other values and the later notes are of the crystal, and not of that form.", "No lower state came from starting with parallel or opposed spins."]}, "run_times": {"relaxation_and_ground_state": ["The learned potential PET-MAD, first guess at the structure, which DFT may not use (9 atoms): 15 s on 4 vCPUs (AMD EPYC).", "r²SCAN single point, 20 runs: from 9 s (9 atoms, 360 k-points, light settings) to 54 s (18 atoms, 135 k-points, spin-polarised, light settings) on 4 vCPUs (AMD EPYC), summing to 6.6 min.", "r²SCAN single point, 6 runs (18 atoms, spin-polarised, light settings): from 25 s to 33 s (both of those: 180 k-points) on 16 vCPUs (AMD EPYC), summing to 2.8 min.", "r²SCAN relaxation, 3 runs (9 atoms): from 19 s (128 k-points, 6 steps) to 48 s (360 k-points, 9 steps) on 4 vCPUs (AMD EPYC), summing to 95 s.", "r²SCAN relaxation (9 atoms, 686 k-points, 7 steps): 22 s on 16 vCPUs (AMD EPYC).", "r²SCAN single point with band energies (9 atoms, 396 k-points, bands at 148 k-points): 12 s on 16 vCPUs (AMD EPYC).", "r²SCAN single point with density of states (9 atoms, 200 k-points, 1,600-point k-mesh for the density of states): 18 s on 4 vCPUs (AMD EPYC).", "r²SCAN+SOC single point with density of states (9 atoms, 200 k-points, 1,600-point k-mesh for the density of states): 29 s on 16 vCPUs (AMD EPYC).", "Together these used 97 vCPU-minutes."]}}